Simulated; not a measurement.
{"formula": "RbTl2CaCl5", "space_group": "Immm", "property": "relaxed structure and formation energy", "method": {"name": "r²SCAN+rVV10", "program": "our DFT code"}, "notes": ["A learned potential took the relaxation's first steps, and DFT finished it. No distortion of lower symmetry was looked for, except any that an order of spins or orbitals brings, so the crystal may be unstable against one.", "The values with spin–orbit coupling rest on a further run, with no atom moved. All the others leave it out. In our tests on six compounds, our DFT code and VASP differed by 0.01 eV per atom on average in the coupling's effect on the formation energy.", "The hull is built from a list of measured and predicted phases of these elements, in the same method. Most of those were relaxed by a learned potential and then loosely by DFT, which in a few left the potential's cell as it was.", "Without spin–orbit coupling, which lowers free atoms of Tl, Pb, Bi and Po, the cohesive energy is too high.", "A label such as Cl1 counts that element's sites, in the structure's order.", "The formation energy is relative to bcc Rb, hcp Tl, fcc Ca and Cl₂ molecules.", "Our list of phases has no other structure of this formula, so none was compared.", "Without spin–orbit coupling, the gap in r²SCAN+rVV10 of a halide of Tl or Pb is typically about 10% too narrow.", "With spin–orbit coupling a gap in r²SCAN+rVV10 is usually too narrow, so it needn't be nearer the real one than the gap without."], "structure": {"cell": {"a": 5.167, "b": 7.39, "c": 15.28}, "sites": [["Rb", "2a", 0, 0, 0], ["Tl", "4j", 0.5, 0, 0.2906], ["Ca", "2c", 0.5, 0.5, 0], ["Cl", "2d", 0.5, 0, 0.5], ["Cl", "8l", 0, 0.2532, 0.3721]], "relaxed_in": "r²SCAN+rVV10", "before_relaxation": {"source": "a calculated one from the Alexandria database", "space_group": "Immm", "cell": {"a": 5.272, "b": 7.628, "c": 15.459}, "sites": [["Rb", "2a", 0, 0, 0], ["Tl", "4j", 0.5, 0, 0.2888], ["Ca", "2c", 0.5, 0.5, 0], ["Cl", "2d", 0.5, 0, 0.5], ["Cl", "8l", 0, 0.2498, 0.3725]]}}, "values": {"formation_energy_eV_per_atom": -1.943, "energy_above_hull_meV_per_atom": 66, "cohesive_energy_eV_per_atom": 3.53, "band_gap_eV": 4.32, "gap_is_direct": false, "least_direct_gap_eV": 4.37, "density_g_per_cm3": 4.05, "volume_Å3_per_atom": 32.41, "magnetic_order": "none", "formation_energy_with_spin_orbit_eV_per_atom": -1.902, "band_gap_with_spin_orbit_eV": 4.03, "least_direct_gap_with_spin_orbit_eV": 4.03, "dimensions_of_bonding": 3, "is_polar": false, "nearest_neighbours_Å": {"Ca–Cl": 2.58, "Tl–Cl": 3.08, "Rb–Cl": 3.7}, "neighbours": {"Rb": "10 Cl (2 at 3.70 and 8 at 3.72 Å)", "Tl": "7 Cl (2 at 3.08, 1 at 3.20 and 4 at 3.42 Å)", "Ca": "6 Cl (2 at 2.58 and 4 at 2.71 Å) [CaCl₆ octahedron]", "Cl1": "2 Ca at 2.58 Å (180° apart), 2 Tl at 3.20 Å and 2 Rb at 3.70 Å", "Cl2": "1 Ca at 2.71 Å, 3 Tl (1 at 3.08 and 2 at 3.42 Å) and 2 Rb at 3.72 Å"}, "lowest_mixture_of_other_formulas": [{"formula": "RbCaCl3", "space_group": "Pnma", "share_of_atoms": 0.556, "formation_energy_eV_per_atom": -2.646, "structure_is_from": "Alexandria"}, {"formula": "TlCl", "space_group": "Pm-3m", "share_of_atoms": 0.444, "formation_energy_eV_per_atom": -1.214, "structure_is_from": "the Materials Project"}], "energy_above_that_mixture_meV_per_atom": 66}, "notes_on_the_results": {"notes": ["Through its 7 Cl, Tl shares faces with 2 Ca, edges with 6 Tl, and corners with 1 Tl and 2 Ca. Through its 6 Cl, Ca shares faces with 4 Tl, and corners with 4 Tl and 2 Ca (Ca–Cl–Ca 180°). That count leaves out Rb.", "No moments survive from a start with parallel spins.", "The band gap is indirect, from the zone-boundary point k = (0, 0, 1) to a point near k = (0, 0.33, 1). At their nearest, the two edges' k-points lie 0.28 Å⁻¹ apart. The least direct gap lies at a point near k = (0, 0.13, 1). Here k is in the reciprocal axes of the conventional cell."], "on_the_method": {"known_error": "On compounds with a large volume per atom in our tests, it missed measured formation enthalpies by 0.06 eV per atom and volumes by 1.7% on average. Its competing phases and elements may have used any of our builds. Put on one zero, their energies agreed within 0.13 meV per atom in nine of ten, but about one magnetic run in fifty ended in another state."}}, "run_times": {"relaxation_and_ground_state": ["The learned potential PET-MAD, first guess at the structure, which DFT may not use (9 atoms): 11 s on 4 vCPUs (AMD EPYC).", "Our DFT code, r²SCAN+rVV10 single point, 2 runs (9 atoms): 8 s (24 k-points) and 18 s (45 k-points, spin-polarised) on 4 vCPUs (Intel Xeon).", "Our DFT code, r²SCAN+rVV10 relaxation (9 atoms, 45 k-points, 6 steps): 21 s on 4 vCPUs (Intel Xeon).", "Our DFT code, r²SCAN+rVV10 relaxation (9 atoms, 135 k-points, 2 steps): 10 s on 16 vCPUs (Intel Xeon).", "Our DFT code, r²SCAN+rVV10 single point with band energies (9 atoms, 45 k-points, bands at 61 k-points): 5 s on 16 vCPUs (AMD EPYC).", "Our DFT code, r²SCAN+rVV10 single point with band energies (9 atoms, 45 k-points, bands at 18 k-points): 16 s on 4 vCPUs (Intel Xeon).", "Our DFT code, r²SCAN+rVV10+SOC single point with band energies, 2 runs (9 atoms, 24 k-points): 9 s (bands at 11 k-points) and 12 s (with a search for the band edges over many further k-points) on 16 vCPUs (Intel Xeon).", "Together these used 15 vCPU-minutes."]}}